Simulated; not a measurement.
{"material": "amorphous Al₇₃Mg₂₇ oxide", "family": "silicate glasses and oxynitrides", "design": {"base": "Al", "second": "Mg", "second_percent": 27, "third": null, "third_percent": 0, "fourth": null, "fourth_percent": 0, "nitrogen": 0}, "nominal_atomic_percent": {"Al": 30.87, "Mg": 11.42, "O": 57.72}, "method": "One cell of this glass, which learned potentials quenched from the melt and DFT then relaxed. One cell's values scatter about the glass's. Springs kept the hot anions from pairing. So fast a quench leaves more disorder than a real glass has, and the composition may really crystallise or unmix. VASP then calculated the cells in r²SCAN+rVV10 at one k-point, without spin. A cell counts as relaxed if no force is over 0.15 eV/Å. A learned potential proposes how the ions follow a strain or a field, and directions in which it slides are pinned. That can leave one cell's modulus a fifth too high. The moduli are Voigt's averages, an upper bound. Neighbours are counted within 1.32 times the cation's usual distance to its three nearest anions, and their means are over the cations. The mean bond length averages each kind of bond's median. The formation energy is from the elements' crystals and molecules, whose runs had their own cutoff and k-meshes, with no correction. The electrons' responses are plain r²SCAN's. The spectrum is of independent electrons on a finer mesh, with the empty bands raised by HSE06's shift. Tauc's line is fitted where α is 30,000 to 200,000 per cm, and no gap is given where it ends well below the cells' lowest transitions. The index is at 633 nm, from ε∞ in a finite field, with that spectrum's dispersion.", "check_against_measurements": {"summary": "Against measurements on dense films and bulk glasses of oxides and oxynitrides, this method's mean error, and its root-mean-square error in a change, were: density 1% low and 5% (45 cases); Young's modulus 18% low and 21% (29 cases); index 1% high and 3% (34 cases); dielectric constant κ 3% low and 37% (76 cases); Tauc gap 13% low and 23% (31 cases, and 1 with no value). Over amorphous materials of all sorts, they were 1% high and 2% for 50 bond lengths, and 1% high and 13% for 53 coordination numbers. No formation energy or thermal conductivity was compared.", "properties": {"density": {"bar": "met", "least_change_taken_as_resolved": "12%"}, "Young's modulus": {"bar": "missed, with an error in a change of 21% (23% among films), against a bar of 11% and 64% for predicting no change", "least_change_taken_as_resolved": "26%"}, "refractive index": {"bar": "missed, with an error in a change of 4.1% among films, against a bar of 3.5% and 19% for predicting no change", "least_change_taken_as_resolved": "7%"}, "dielectric constant κ": {"bar": "missed, with an error in a change of 37% (45% among films), against a bar of 15% and 90% for predicting no change", "least_change_taken_as_resolved": "57%"}, "Tauc gap": {"bar": "missed, with an error in a change of 23%, against a bar of 9% and 39% for predicting no change", "least_change_taken_as_resolved": "26%"}, "mean bond length": {"bar": "missed, with an error in a change of 2.7% among films, against a bar of 2% and 22% for predicting no change", "least_change_taken_as_resolved": "4%"}, "mean coordination number": {"bar": "missed, with an error in a change of 13% (15% among films), against a bar of 10% and 69% for predicting no change", "least_change_taken_as_resolved": "17%"}}}, "atoms_in_the_cell": {"Al": 30, "Mg": 11, "O": 56}, "density_g_per_cm3": 2.939, "youngs_modulus_gpa": 139.841, "mean_coordination": 4.439, "mean_bond_length_angstrom": 1.855, "formation_energy_ev_per_atom": -3.157, "static_dielectric_constant": 7.641, "refractive_index": 1.646, "tauc_gap_ev": 5.043, "bulk_modulus_gpa": 110.85, "shear_modulus_gpa": 54.213, "electronic_dielectric_constant": 2.667, "hse06_gap_between_levels_at_gamma_ev": 4.642, "failures": [], "structure_from_the_learned_potential": {"cubic_cell_side_angstrom": 10.372, "positions_angstrom": {"Al": [[1.421, 6.788, 1.248], [5.41, 3.889, 10.127], [1.388, 1.392, 9.526], [9.898, 0.488, 2.086], [9.138, 6.035, 0.66], [8.252, 8.892, 0.406], [4.937, 2.228, 3.293], [9.196, 9.274, 4.763], [4.999, 8.691, 7.657], [3.546, 0.195, 5.631], [8.138, 2.834, 0.47], [6.721, 4.732, 2.175], [0.96, 6.983, 4.509], [2.641, 3.203, 4.085], [1.682, 9.287, 3.532], [6.678, 0.573, 6.639], [8.092, 4.471, 8.395], [8.244, 8.564, 7.437], [5.293, 5.252, 4.303], [10.22, 4.514, 3.286], [5.752, 9.97, 2.077], [2.44, 3.631, 1.272], [9.013, 1.479, 8.21], [5.284, 5.531, 7.466], [0.322, 9.1, 9.664], [8.646, 2.986, 5.692], [3.515, 9.281, 0.014], [7.314, 7.524, 3.0], [1.201, 2.21, 6.705], [2.539, 4.981, 6.207]], "Mg": [[7.876, 1.725, 3.465], [2.57, 4.295, 8.893], [8.268, 6.074, 5.436], [2.602, 7.429, 7.339], [0.616, 9.727, 6.806], [4.522, 2.834, 6.252], [4.082, 6.317, 1.438], [4.297, 8.005, 4.345], [10.354, 6.618, 8.304], [2.626, 0.982, 1.626], [6.04, 0.654, 9.733]], "O": [[2.4, 5.332, 0.857], [4.236, 10.329, 1.256], [3.283, 9.65, 4.055], [3.919, 4.375, 7.35], [9.021, 9.831, 6.432], [4.948, 0.94, 6.642], [7.352, 0.945, 8.221], [8.046, 7.378, 1.336], [6.584, 9.096, 6.977], [1.988, 10.17, 10.11], [8.143, 4.447, 1.216], [5.925, 3.682, 3.397], [1.665, 5.599, 7.73], [10.33, 5.643, 1.88], [4.56, 7.016, 8.026], [9.055, 3.332, 4.018], [8.77, 2.956, 9.186], [0.583, 8.77, 4.915], [3.788, 1.835, 4.657], [3.013, 7.774, 0.687], [1.062, 8.41, 8.12], [7.35, 1.771, 5.502], [1.425, 3.769, 2.955], [3.812, 8.895, 6.375], [1.682, 3.481, 5.631], [1.17, 0.315, 2.677], [6.407, 2.491, 0.19], [9.81, 2.107, 6.719], [8.999, 0.1, 3.554], [5.56, 5.168, 0.958], [8.73, 8.739, 9.111], [1.792, 2.553, 8.297], [6.097, 1.02, 3.005], [6.282, 4.589, 8.647], [8.915, 7.067, 6.973], [8.882, 1.826, 1.629], [1.461, 2.284, 0.634], [1.484, 7.622, 2.898], [7.026, 5.857, 3.467], [3.828, 4.325, 4.868], [8.985, 5.611, 9.336], [5.966, 5.747, 5.873], [9.787, 9.667, 0.826], [3.74, 3.444, 10.174], [8.329, 7.872, 4.347], [10.368, 0.518, 8.799], [6.877, 9.877, 0.724], [8.273, 4.362, 6.663], [5.91, 8.558, 3.065], [2.378, 6.622, 5.479], [10.172, 5.721, 4.584], [0.262, 7.335, 0.008], [4.383, 6.371, 3.333], [1.915, 0.68, 6.237], [4.703, 9.596, 9.118], [3.498, 2.664, 2.396]]}}, "structure_relaxed_by_dft": {"cubic_cell_side_angstrom": 10.369, "positions_angstrom": {"Al": [[1.423, 6.782, 1.253], [5.409, 3.886, 10.122], [1.379, 1.387, 9.521], [9.895, 0.491, 2.085], [9.146, 6.044, 0.658], [8.243, 8.893, 0.403], [4.938, 2.228, 3.293], [9.195, 9.271, 4.764], [4.995, 8.694, 7.654], [3.536, 0.198, 5.633], [8.145, 2.839, 0.469], [6.724, 4.732, 2.172], [0.962, 6.982, 4.509], [2.639, 3.202, 4.086], [1.69, 9.284, 3.532], [6.664, 0.575, 6.638], [8.097, 4.47, 8.39], [8.235, 8.559, 7.431], [5.295, 5.25, 4.302], [10.215, 4.51, 3.279], [5.745, 9.969, 2.078], [2.442, 3.628, 1.273], [9.006, 1.474, 8.203], [5.29, 5.526, 7.469], [0.318, 9.095, 9.664], [8.636, 2.982, 5.682], [3.511, 9.28, 0.011], [7.312, 7.521, 2.999], [1.185, 2.21, 6.697], [2.545, 4.983, 6.204]], "Mg": [[7.873, 1.719, 3.457], [2.565, 4.277, 8.88], [8.269, 6.068, 5.435], [2.6, 7.429, 7.347], [0.615, 9.727, 6.811], [4.517, 2.834, 6.246], [4.084, 6.319, 1.441], [4.294, 8.0, 4.346], [10.351, 6.615, 8.296], [2.624, 0.988, 1.625], [6.039, 0.661, 9.729]], "O": [[2.41, 5.329, 0.879], [4.225, 10.323, 1.262], [3.289, 9.649, 4.059], [3.923, 4.374, 7.349], [9.023, 9.821, 6.433], [4.936, 0.939, 6.644], [7.341, 0.95, 8.217], [8.046, 7.378, 1.337], [6.577, 9.098, 6.965], [1.983, 10.162, 10.103], [8.146, 4.449, 1.213], [5.925, 3.682, 3.393], [1.672, 5.598, 7.732], [10.333, 5.637, 1.878], [4.571, 7.016, 8.025], [9.047, 3.332, 4.012], [8.774, 2.953, 9.18], [0.586, 8.768, 4.913], [3.782, 1.835, 4.651], [3.012, 7.77, 0.678], [1.053, 8.401, 8.116], [7.34, 1.768, 5.496], [1.419, 3.75, 2.956], [3.799, 8.896, 6.384], [1.689, 3.48, 5.636], [1.172, 0.311, 2.672], [6.412, 2.494, 0.192], [9.795, 2.098, 6.709], [9.0, 0.1, 3.552], [5.557, 5.163, 0.956], [8.719, 8.737, 9.104], [1.776, 2.547, 8.29], [6.094, 1.019, 3.005], [6.289, 4.589, 8.649], [8.905, 7.058, 6.973], [8.875, 1.821, 1.626], [1.461, 2.284, 0.63], [1.491, 7.618, 2.898], [7.021, 5.856, 3.467], [3.825, 4.329, 4.864], [8.988, 5.61, 9.333], [5.967, 5.738, 5.873], [9.778, 9.67, 0.823], [3.74, 3.436, 10.161], [8.325, 7.87, 4.349], [10.36, 0.509, 8.792], [6.864, 9.872, 0.722], [8.275, 4.357, 6.66], [5.91, 8.56, 3.072], [2.382, 6.624, 5.481], [10.172, 5.716, 4.58], [0.263, 7.337, 0.015], [4.386, 6.373, 3.333], [1.904, 0.682, 6.23], [4.703, 9.598, 9.118], [3.508, 2.67, 2.388]]}}, "run_times": ["melt and quench on the learned potential PET-MAD-S 1.6 (with VASP's single points, to correct its pressure), 6 runs (97 to 99 atoms): 4,698 to 5,526 s each on 4 vCPUs (AMD EPYC).", "r²SCAN+rVV10 relaxation in VASP, 6 runs (97 to 99 atoms): 175 to 290 s each on 16 vCPUs (AMD EPYC).", "r²SCAN response to a field in VASP, 4 runs (97 atoms): 629 to 926 s each on 16 vCPUs (AMD EPYC).", "r²SCAN+rVV10 force constants in VASP, 4 runs (97 atoms): 505 to 742 s each on 16 vCPUs (AMD EPYC).", "r²SCAN+rVV10 elastic constants in VASP, 6 runs (97 to 99 atoms): 502 to 2,207 s each on 16 vCPUs (AMD EPYC).", "HSE06 levels in VASP, 4 runs (97 atoms): 122 to 129 s each on 16 vCPUs (AMD EPYC).", "r²SCAN optical spectrum in VASP, 4 runs (97 atoms): 260 to 531 s each on 16 vCPUs (AMD EPYC, Intel Xeon)."]}